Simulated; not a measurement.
{"formula": "Ba2Mg2As3", "space_group": "C2/m", "property": "electronic permittivity and Born charges", "method": {"name": "HSE06 perturbation theory, with the ions held, on the structure from r²SCAN+rVV10", "program": "dft", "known_error": "In our tests of HSE06 on 19 crystals without moments, the electronic permittivity was typically 2% from the measured one, and at worst 35% too low."}, "notes": ["The structure's stability wasn't tested in HSE06."], "caution": "Some of these results are doubtful; see the notes after them.", "values": {"electronic_permittivity": null, "refractive_index": null, "principal_refractive_indices": null, "birefringence": null, "reflectance_below_the_gap": null, "electronic_polarisability_Å3_per_formula_unit": null, "electronic_permittivity_tensor": null, "born_charges_e": null}, "structure": {"cell": {"a": 17.202, "b": 4.517, "c": 12.689, "beta": 126.27}, "sites": [["Ba", "4i", 0.113, 0, 0.4607], ["Ba", "4i", 0.2294, 0, 0.8311], ["Mg", "4i", 0.0856, 0, 0.1509], ["Mg", "4i", 0.4642, 0, 0.1825], ["As", "4i", 0.109, 0, 0.9583], ["As", "4i", 0.3507, 0, 0.7058], ["As", "4i", 0.4325, 0, 0.3802]], "relaxed_in": "r²SCAN+rVV10", "starting_structure": "a calculated one, made by putting other elements into a structure from the Materials Project or the Crystallography Open Database and relaxing it with the learned potential PET-OMat"}, "ground_state": {"method": "r²SCAN+rVV10", "program": "dft", "energy_above_hull_meV_per_atom": 8, "magnetic_order": "none"}, "notes_on_the_results": {"notes": ["Those differ slightly, which adds to the error of any difference between the runs, and can by itself fail a check.", "The numbers that follow are only as calculated, and are too unsure to count as results. The response to a field didn't converge with the k-points of our usual mesh, and no finer one was run.", "Electronic permittivity ε∞, with the ions held: 7.87 along b, and from 7.93 to 8.28 in the plane of a and c, with a mean of 8.03. Well below the gap and above the vibrations, the mean gives a refractive index of 2.834, and the birefringence is 0.072.", "Born charges in e, as means over directions, with their range over an element's sites: Ba +2.56 to +2.69, Mg +1.71, As −3.12 to −2.46.", "Where the gap without exact exchange is narrow or closed, as it is here, HSE06's electronic permittivity can be far off.", "The remaining notes are on the crystal's structure and ground state.", "At its size, the gap in r²SCAN+rVV10 is typically 20 to 40% too narrow, by our tests, and can be under half the real one."]}, "run_times": {"this_property": ["HSE06 single point (14 atoms, 24 k-points): 59 s on 16 vCPUs (Intel Xeon).", "HSE06 DFPT permittivity and Born charges with their ground state (14 atoms, 24 k-points): 19 min on 32 vCPUs (Intel Xeon).", "r²SCAN DFPT permittivity and Born charges with their ground state (14 atoms, 24 k-points): 2.4 min on 16 vCPUs (Intel Xeon).", "r²SCAN DFPT permittivity and Born charges with their ground state (14 atoms, 108 k-points, further k-points of its own for the field's response): 3.8 min on 16 vCPUs (Intel Xeon).", "Together these used 12 vCPU-hours."]}}